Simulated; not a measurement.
{"material": "amorphous Ca₅₅Al₄₅", "nominal_atomic_percent": {"Al": 45.0, "Ca": 55.0}, "how_its_cells_were_made": "The learned potential PET-MAD-S 1.6 cooled 6 melts of about 100 atoms (starting temperature 1400 to 1600 K) at 16 to 18 K/ps, with its pressure corrected to DFT's, to 45% of their starting temperature, and then to 300 K in a few ps. VASP, in r²SCAN at one k-point, without spin, then relaxed each glass's atoms and volume at 0 K. So fast a quench leaves more disorder than a real glass has, and the composition may really crystallise or unmix.", "cell": "Number 6 of 6. One cell's values scatter about the glass's.", "atoms_in_the_cell": {"Al": 46, "Ca": 56}, "structure": {"method": "A learned potential's quench, relaxed in r²SCAN by VASP.", "cubic_cell_side_angstrom": 14.354, "positions_angstrom": {"Al": [[5.74, 1.55, 6.24], [13.06, 5.98, 7.88], [12.96, 12.97, 2.77], [1.98, 7.66, 12.1], [9.4, 3.56, 11.11], [11.7, 2.75, 4.75], [4.99, 11.8, 13.26], [12.08, 3.2, 7.4], [10.83, 8.7, 12.41], [10.98, 12.06, 7.03], [2.37, 13.36, 12.84], [9.73, 13.99, 14.09], [4.96, 4.35, 5.44], [4.39, 7.53, 3.21], [13.62, 7.17, 5.45], [6.4, 11.77, 1.32], [7.82, 13.98, 1.92], [9.42, 3.6, 3.91], [8.5, 7.58, 7.05], [9.94, 2.48, 8.71], [8.18, 8.14, 11.82], [0.3, 2.75, 8.58], [0.67, 11.25, 2.14], [6.93, 13.56, 13.8], [4.39, 3.14, 11.42], [9.26, 8.6, 4.66], [10.42, 1.15, 11.18], [12.71, 11.18, 8.82], [0.18, 6.67, 10.34], [12.23, 13.31, 0.25], [4.08, 4.87, 2.96], [3.55, 14.21, 6.62], [0.88, 9.33, 14.13], [1.14, 1.03, 6.77], [13.74, 1.81, 3.18], [8.93, 4.38, 1.42], [8.5, 13.69, 11.74], [5.61, 13.96, 8.24], [3.94, 5.71, 12.58], [6.92, 8.36, 9.27], [0.11, 12.49, 10.58], [11.71, 8.16, 3.8], [1.21, 5.29, 8.38], [12.16, 7.58, 10.0], [0.13, 11.95, 13.34], [2.54, 1.6, 13.07]], "Ca": [[6.63, 11.47, 10.53], [2.68, 10.76, 11.3], [4.46, 11.01, 7.71], [2.42, 6.32, 5.44], [0.06, 3.92, 5.57], [6.6, 9.61, 3.41], [4.32, 14.15, 1.09], [5.77, 13.18, 4.5], [10.7, 0.95, 2.39], [0.3, 8.03, 2.71], [3.52, 10.4, 1.22], [4.58, 3.35, 0.19], [5.5, 7.59, 6.42], [10.74, 5.7, 5.77], [3.56, 3.16, 8.0], [0.72, 0.06, 0.99], [7.36, 5.97, 3.92], [1.11, 3.57, 1.14], [7.05, 2.0, 9.75], [9.8, 5.8, 13.09], [1.46, 4.11, 11.54], [8.63, 10.82, 13.6], [3.07, 2.14, 4.21], [8.96, 13.67, 8.78], [12.1, 5.03, 2.5], [9.9, 11.67, 3.46], [8.01, 10.72, 6.72], [6.64, 2.46, 3.22], [2.28, 0.42, 9.8], [13.9, 0.73, 12.17], [9.8, 9.87, 9.76], [2.8, 9.99, 4.7], [12.63, 0.32, 8.91], [6.65, 5.35, 11.16], [9.62, 7.81, 1.56], [6.33, 6.42, 0.58], [11.45, 8.81, 7.04], [7.89, 2.18, 13.51], [5.06, 0.13, 11.67], [13.32, 10.66, 4.91], [12.66, 14.32, 5.54], [12.34, 10.1, 0.74], [11.45, 2.68, 13.85], [3.65, 6.92, 9.53], [0.71, 8.65, 7.97], [11.44, 12.39, 11.73], [13.73, 9.6, 11.4], [5.23, 8.64, 12.39], [9.01, 1.0, 5.75], [7.62, 4.18, 6.96], [1.55, 13.43, 4.22], [1.03, 12.32, 7.59], [12.4, 4.03, 10.37], [2.71, 6.79, 0.74], [13.4, 6.68, 13.38], [9.62, 6.11, 9.42]]}}, "density": {"method": "The volume that VASP's r²SCAN gave after the learned potential's quench.", "known_error": "Against 31 measured amorphous metals it was 3% high on average, and its root-mean-square error in a change was 9%.", "g_per_cm3": 1.96}, "resistivity": {"method": "Calculated by the Kubo–Greenwood formula, in r²SCAN without spin, by our plane-wave PAW DFT code, at 500 eV on a shifted 3×3×3 mesh. The formula's delta function is broadened to a half-width of 0.1 eV at 1/e of its height. The conductivity is averaged over the axes. The structure is VASP's relaxed one, with no thermal motion, so the temperature enters only by the Fermi function. Spin–orbit coupling, localisation beyond the cell, and a real sample's impurities, voids and surfaces are left out.", "known_error": "It narrowly missed our bar on 93 measured amorphous metals with under 40% of Mn, Fe and Co. It was about 10% low on average, and the root-mean-square error of the logarithm was 26% (32% among films), against 53% for one constant. By a split made afterwards, the 71 that are based on transition metals give 21% against 28%, with 83% of clearly different pairs in the right order, where our bar is 85%. All ten that measure over 300 µΩ cm came out at 0.4 to 0.7 of that. Only one of the 93 held nitrogen, and none was a boride or phosphide of an early transition metal.", "cautions": ["Some of these results are doubtful; see the notes after them."], "at_300_k_microohm_cm": 319.0, "at_other_broadenings_microohm_cm": {"0.05 eV": 332.0, "0.2 eV": 285.0, "0.4 eV": 245.0}, "notes_on_the_results": {"cautions": ["In this cell, the program found no broadening at which the conductivity is level at 300 K.", "The ten checked alloys that were calculated at over 200 µΩ cm came out at 0.5 to 1.4 of their measured values, and mostly too low."]}}, "density_of_states": {"method": "Our sums over the same levels, in r²SCAN without spin, by our plane-wave PAW DFT code, each broadened by exp(−x²/s²) with s = 0.15 eV, and counting both spins.", "known_error": "It wasn't checked against measurements. A measured Sommerfeld coefficient is larger than the bare one, by the electrons' coupling to vibrations and spins.", "at_the_fermi_level_per_ev_and_atom": 0.52}, "run_times": ["r²SCAN ground state and Kubo–Greenwood sums in our DFT code (102 atoms): 280 s on 16 vCPUs (AMD EPYC)."]}